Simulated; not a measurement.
{"formula": "SrInAsO", "space_group": "P6_3mc", "property": "Seebeck coefficient against doping and temperature", "of": {"carriers": "electrons"}, "method": {"name": "Boltzmann equation at a constant relaxation time, on r²SCAN's bands with spin–orbit coupling", "program": "The DFT code and BoltzTraP2 26.3.1", "known_error": "In our only tests with gaps over 1 eV in r²SCAN, on three oxides and TiCoSb, whose gaps reach 2.2 eV, it fell short of all 14 measured coefficients, typically by a third. Our checks add no k-points between the lines that a note describes, so a value can occasionally be off by several times what they show, above all where many bands cross near an edge, as in a supercell."}, "notes": ["Each mass is that of one parabolic band with as many electrons and the same conductivity or Seebeck coefficient.", "The values without an axis are for grains of all orientations side by side.", "While one sign of carrier conducts, the coefficient depends on how the relaxation time changes with energy, and not on its length. The second set of values has scattering in proportion to the density of states, which in doped crystals missed measurements by more, nearly always falling short, and sometimes had the wrong sign.", "Doping only moves the Fermi level in the static crystal's bands, which is crude at 10²¹ per cm³. Phonon drag and polarons are left out, and whether the crystal can be so doped or so heated isn't calculated.", "The remaining notes are on the crystal's structure and ground state.", "The gap of an oxide of Zn, Cd, In or tetravalent Sn in r²SCAN is often half the real one."], "caution": "Some of these results are doubtful; see the notes after them.", "structure": {"cell": {"a": 4.184, "c": 12.24}, "sites": [["Sr", "2b", "1/3", "2/3", 0], ["In", "2a", 0, 0, 0.224], ["As", "2b", "1/3", "2/3", 0.3059], ["O", "2a", 0, 0, 0.0539]], "relaxed_in": "r²SCAN", "starting_structure": "a guess, made by putting other elements into another crystal's structure, and relaxing or resizing it with learned potentials"}, "values": {"net_doping_per_cm3": [1e+18, 1e+19, 1e+20, 1e+21], "seebeck_coefficient_microvolt_per_K": {"300 K": [-257, -97, -30, null], "600 K": [-349, -168, -62, null], "900 K": [-410, -222, -95, null]}, "seebeck_coefficient_with_scattering_by_density_of_states_microvolt_per_K": {"300 K": [-211, -59, -3, null], "600 K": [-293, -114, -9, null], "900 K": [-344, -156, -23, null]}, "seebeck_coefficient_by_axis_microvolt_per_K": {"a": {"300 K": [-258, -97, -30, null], "600 K": [-350, -168, -65, null], "900 K": [-411, -224, -99, null]}, "c": {"300 K": [-257, -96, -24, null], "600 K": [-348, -166, -48, null], "900 K": [-404, -215, -74, null]}}, "conductivity_over_relaxation_time_1e18_per_ohm_m_s": {"300 K": [0.19, 1.7, 12, null], "600 K": [0.17, 1.6, 12, null], "900 K": [0.16, 1.5, 12, null]}, "conductivity_over_relaxation_time_by_axis_1e18_per_ohm_m_s": {"a": {"300 K": [0.24, 2.2, 16, null], "600 K": [0.22, 2.0, 15, null], "900 K": [0.2, 1.9, 15, null]}, "c": {"300 K": [0.086, 0.8, 5.2, null], "600 K": [0.079, 0.74, 5.0, null], "900 K": [0.071, 0.67, 4.6, null]}}, "undoped_seebeck_coefficient_microvolt_per_K": {"600 K": -560, "900 K": -407}, "undoped_seebeck_coefficient_with_scattering_by_density_of_states_microvolt_per_K": {"600 K": -1051, "900 K": -723}, "undoped_seebeck_coefficient_by_axis_microvolt_per_K": {"a": {"600 K": -490, "900 K": -360}, "c": {"600 K": -1062, "900 K": -748}}, "undoped_conductivity_over_relaxation_time_1e18_per_ohm_m_s": {"600 K": 9.4e-06, "900 K": 0.0012}, "undoped_conductivity_over_relaxation_time_by_axis_1e18_per_ohm_m_s": {"a": {"600 K": 1.2e-05, "900 K": 0.0016}, "c": {"600 K": 3.4e-06, "900 K": 0.00045}}, "undoped_carriers_of_each_sign_per_cm3": {"600 K": 41000000000000.0, "900 K": 6000000000000000.0}, "fermi_level_above_the_conduction_band_bottom_eV": {"300 K": [-0.01, 0.1, 0.38, null], "600 K": [-0.08, 0.07, 0.37, null], "900 K": [-0.17, 0.03, 0.35, null]}, "conductivity_mass_in_electron_masses": {"300 K": [0.15, 0.16, 0.23, null], "600 K": [0.17, 0.17, 0.24, null], "900 K": [0.18, 0.19, 0.24, null]}, "seebeck_mass_in_electron_masses": {"300 K": [0.16, 0.16, 0.21, null], "600 K": [0.16, 0.17, 0.23, null], "900 K": [0.17, 0.18, 0.24, null]}, "highest_power_factor_over_relaxation_time_1e10_W_per_m_K2_s": {"300 K": 1.7, "600 K": 5.9, "900 K": 12}, "doping_at_that_power_factor_per_cm3": {"300 K": 5e+18, "600 K": 2e+20, "900 K": 2e+20}, "seebeck_coefficient_at_that_power_factor_microvolt_per_K": {"300 K": -137, "600 K": -55, "900 K": -78}, "with_a_coefficient_of_at_least_100_microvolt_per_K": {"highest_power_factor_over_relaxation_time_1e10_W_per_m_K2_s": {"600 K": 4.7, "900 K": 10}, "doping_at_that_power_factor_per_cm3": {"600 K": 2e+19, "900 K": 8e+19}, "seebeck_coefficient_at_that_power_factor_microvolt_per_K": {"600 K": -131, "900 K": -101}}, "gap_of_these_bands_eV": 1.31}, "ground_state": {"method": "r²SCAN", "program": "dft", "energy_above_hull_meV_per_atom": 1, "magnetic_order": "none"}, "notes_on_the_results": {"notes": ["The bands have a gap of 1.31 eV, against a gap of 1.41 eV without spin–orbit coupling.", "The sums count the calculated bands' states within 1.2 eV of the band edges, with BoltzTraP2's limit on the Fermi function's argument (fd._FD_XMAX) set to 60. For the second set, our script finds the mean squared velocity at each energy in bins of 0.005 meV, on up to eight randomly shifted k-meshes.", "BoltzTraP2 interpolated the bands from 119 k-points that symmetry leaves distinct, and misses further points near the edges by about 1 meV. The crystal's lattice planes lie up to 12.2 Å apart, so each k-point near a band edge was put on a line of 12 across the zone, at right angles to those planes. As a check, the sums were repeated with lines of half as many, and with a Fourier series that is smoother from one line to the next, each time with other random shifts. That changes the given tables of Seebeck coefficients and conductivities by 2% or less, with a coefficient's size taken as at least 86 μV/K and at most 500.", "The undoped values hang on the gap, and the coefficient above all on the assumption that electrons and holes have the same relaxation time. At 600 and 900 K they hold only for a perfect crystal, since a real one's defects can outnumber so few carriers. At 300 K so few carriers cross the gap that they aren't given.", "A null Seebeck coefficient at one doping is where the Fermi level would lie over 0.5 eV beyond the gap, which wasn't calculated.", "The highest power factor is sought among the dopings of 10¹⁷ to 10²¹ per cm³ that give the coefficient the carriers' own sign, and leave the Fermi level within 0.5 eV of the gap. At 600 and 900 K it is still rising at one of those limits. At 600 and 900 K its coefficient is under 100 μV/K in size, so the carriers' own conduction of heat would leave a poor thermoelectric."]}, "run_times": {"this_property": ["r²SCAN+SOC single point with band energies, 3 runs (8 atoms, 72 k-points): from 8 s (bands at 24 k-points) to 17 s (bands at 17 k-points) on 16 vCPUs, summing to 41 s.", "r²SCAN+SOC single point with band energies (8 atoms, 72 k-points, bands at 9 k-points): 27 s on 4 vCPUs (Intel Xeon).", "r²SCAN+SOC single point with band energies (8 atoms, 72 k-points, bands at 55 k-points): 75 s on 4 vCPUs (Intel Xeon).", "BoltzTraP2, band interpolation and Boltzmann transport, 3 runs (8 atoms, 14 bands): from 20 s to 41 s (both of those: 119 irreducible k-points) on 4 vCPUs (AMD EPYC), summing to 92 s.", "Together these used 24 vCPU-minutes."]}}